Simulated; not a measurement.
{"material": "amorphous As₂₆S₇₄", "nominal_atomic_percent": {"As": 26.0, "S": 74.0}, "how_its_cells_were_made": "A learned potential (a NEP) cooled 6 melts of about 100 atoms (starting temperature 1200 K) at 0.7 K/ps, under 0.3 GPa, and another, PET-MAD, annealed them. VASP, in r²SCAN+rVV10 without spin, then relaxed each glass's atoms and volume at 0 K. The melts were cooled under a load, which was chosen to bring six trial glasses near their measured densities. So fast a quench leaves more disorder than a real glass has, and the composition may really crystallise or unmix.", "cell": "Number 2 of 6. One cell's values scatter about the glass's.", "atoms_in_the_cell": {"As": 26, "S": 74}, "structure": {"method": "A learned potential's quench, last relaxed in r²SCAN+rVV10 by our DFT code.", "cubic_cell_side_angstrom": 13.847, "positions_angstrom": {"As": [[0.3, 2.66, 1.65], [3.02, 5.17, 8.71], [3.63, 12.02, 7.48], [0.39, 2.03, 9.6], [9.99, 11.62, 12.62], [13.72, 11.65, 7.46], [5.02, 5.96, 5.99], [5.29, 10.43, 11.82], [9.6, 5.59, 10.96], [2.4, 8.46, 12.51], [12.36, 9.81, 0.05], [7.92, 8.54, 11.3], [12.82, 1.09, 12.7], [4.36, 2.21, 3.6], [13.64, 12.68, 4.57], [3.89, 13.11, 2.0], [6.5, 7.52, 3.29], [8.66, 3.6, 13.81], [5.67, 11.03, 3.93], [8.61, 5.92, 5.48], [0.12, 9.11, 5.15], [6.85, 6.31, 13.02], [6.81, 11.89, 7.16], [2.58, 2.13, 6.78], [12.23, 4.43, 13.64], [10.92, 0.87, 5.67]], "S": [[12.2, 8.26, 3.98], [12.91, 13.65, 2.61], [10.09, 9.76, 0.1], [4.67, 4.4, 2.94], [8.31, 4.73, 1.94], [1.96, 11.35, 0.08], [9.9, 12.45, 3.41], [0.4, 7.29, 12.83], [12.79, 8.49, 12.06], [12.34, 11.73, 12.71], [10.22, 6.9, 6.79], [4.15, 1.47, 1.49], [0.08, 0.21, 10.88], [4.61, 2.15, 9.36], [5.07, 4.09, 9.12], [4.99, 13.43, 6.38], [0.51, 4.62, 0.51], [1.49, 6.34, 10.08], [9.46, 2.11, 10.83], [6.06, 12.69, 2.4], [1.99, 6.02, 4.17], [11.35, 12.56, 1.91], [9.43, 0.51, 3.96], [6.69, 2.91, 5.68], [2.03, 3.21, 10.89], [6.99, 6.24, 7.07], [0.62, 7.64, 8.83], [8.04, 0.69, 10.92], [3.63, 2.04, 11.22], [5.68, 12.22, 10.39], [3.84, 6.96, 7.67], [11.78, 5.75, 10.06], [10.48, 12.78, 6.79], [0.88, 10.88, 3.84], [3.84, 12.74, 9.74], [1.07, 2.03, 5.07], [12.46, 9.97, 6.6], [6.58, 4.07, 13.02], [8.43, 10.46, 9.88], [13.09, 6.88, 2.74], [3.46, 6.47, 12.99], [6.92, 0.89, 12.74], [1.66, 0.17, 4.41], [8.73, 3.84, 9.82], [0.36, 10.81, 9.57], [6.62, 2.11, 3.77], [8.53, 9.96, 7.95], [1.62, 0.68, 8.24], [10.41, 10.76, 10.56], [2.91, 5.24, 2.42], [1.73, 9.45, 8.93], [8.48, 6.45, 0.85], [11.95, 12.98, 8.19], [4.83, 7.89, 4.81], [11.84, 4.51, 8.47], [2.54, 9.47, 0.7], [8.28, 1.32, 0.32], [7.7, 1.61, 6.91], [6.41, 9.55, 2.36], [7.15, 10.59, 12.95], [11.87, 2.78, 1.32], [11.86, 5.72, 6.76], [7.56, 11.23, 5.12], [12.5, 3.14, 11.76], [5.82, 8.56, 10.55], [5.02, 6.97, 0.39], [0.05, 5.41, 3.97], [9.64, 2.32, 6.86], [5.14, 10.38, 7.51], [1.59, 4.11, 7.34], [8.51, 6.99, 9.64], [8.43, 7.91, 4.43], [3.63, 12.51, 13.65], [0.93, 1.26, 13.82]]}}, "density": {"method": "The volume that VASP's r²SCAN+rVV10 gave after the learned potential's quench.", "known_error": "It was about 4% under the measured density in 32 chalcogenide glasses and films.", "g_per_cm3": 2.7}, "thermal_conductivity": {"method": "Calculated by the harmonic theory of Allen and Feldman, in r²SCAN+rVV10 without spin, by our plane-wave PAW DFT code. That relaxed the cell's atoms again at its volume, to 0.003 eV/Å, and found its force constants by perturbation theory, at 300 eV and Γ. They were interpolated to 4×4×4 wavevectors. The long-ranged forces of the Born charges are left out in this cell, where the filled and empty levels at that k-point, which may be a defect's, lie within 0.5 eV, and the levels there are smeared by 0.05 eV. A mode's diffusivity sums its couplings to the others by the heat flux, and we gave that sum's delta function a Gaussian's standard deviation of 0.58 meV, which is four spacings of the lower half of the modes. The modes have Bose–Einstein statistics, and the structure is frozen at every temperature. Anharmonicity, the long free paths of sound waves, any electrons' heat and a film's interfaces are left out.", "known_error": "It usually reads low, and it failed its check on changes. For about 35 chalcogenide glasses and films at room temperature, it gave a median of about 0.75 of the measured value, and 0.6 to 1.15 for eight in ten. Most bulk selenides read about 0.7, as did Ge₂Sb₂Te₅, the best-measured film, while one laboratory's films and two Te-rich glasses mostly read high. It followed the changes among bulk Ge–Ga–Se glasses, but among like tellurides it did worse than assuming none. Other temperatures are unchecked, and many such glasses soften or crystallise below 600 K.", "at_300_k_w_per_m_k": 0.164, "along_x_y_and_z_at_300_k_w_per_m_k": [0.147, 0.181, 0.163], "by_temperature_w_per_m_k": {"100 K": 0.143, "150 K": 0.154, "200 K": 0.159, "250 K": 0.162, "300 K": 0.164, "400 K": 0.166, "500 K": 0.166, "600 K": 0.167}}, "run_times": ["r²SCAN+rVV10 relaxation, perturbation theory and Allen–Feldman sums in our DFT code (100 atoms): 553 s on 16 vCPUs (AMD EPYC)."]}